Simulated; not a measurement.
{"series": "dissociative adsorption, as the site's atoms change (reaction: SiH₃Cl(g) → SiH₃* + Cl*; crystal: Si; face: (001)-2×1; cover of the other sites: H; site: neighbouring atoms of two dimers in one row)", "what_changes": "the site's atoms", "about": "These values are gathered from the members' own records, and the series may have further members that aren't given here. A pair of members is compared in the methods that have both. The methods disagree on it if two put it in opposite orders, each by more than any stated margin, and it's otherwise too close to tell if one is within that margin. Signs are counted likewise. A percentage is null where the mean size is within the margin. Agreement between methods doesn't show that they're right.", "quantities": [{"quantity": "the barrier from the lowest earlier minimum on the surface to the saddle, in eV", "methods_and_checks": ["Plane-wave PAW DFT on slabs in the DFT code, with no zero-point terms. A learned potential proposed the structures, r²SCAN+rVV10 converged them, and any other method is a single point on those. This sort of step missed our check against measurements. Against 3 measured activation energies of hydrides' and HCl's sticking on Si(001) and Ge(001), with zero-point terms added and the lowest of our mechanisms for each, r²SCAN+rVV10 was off by 0.33 eV on average (98% of their mean size), and too low in each. On the same structures the error was 0.26 eV (77%) in HSE06-D3(BJ), 0.21 eV (62%) in rev-vdW-DF2, 0.19 eV (57%) in RPBE. An apparent activation energy of sticking is only a rough measure of the saddle's energy from the gas. RPBE has no dispersion term, so can put a state that dispersion binds, as it does a large adsorbed molecule, far too high. The methods' agreement is therefore also counted without it."], "members": [{"member": "at neighbouring atoms of two dimers in one row (bare Ge and bare Ge)", "r²SCAN+rVV10": 0.1, "HSE06-D3(BJ)": 0.08, "rev-vdW-DF2": 0.11, "RPBE": 0.17}, {"member": "at neighbouring atoms of two dimers in one row (bare Si and bare Ge)", "r²SCAN+rVV10": 0.28, "HSE06-D3(BJ)": 0.3, "rev-vdW-DF2": 0.32, "RPBE": 0.19}, {"member": "at neighbouring atoms of two dimers in one row (bare Si and bare Si)", "r²SCAN+rVV10": 0.23, "HSE06-D3(BJ)": 0.15, "rev-vdW-DF2": 0.05, "RPBE": 0.18, "ωB97M-V": 0.01}], "agreement": {"margin": 0.03, "all methods but RPBE": {"on_each_member's_sign": {"agree": 2, "disagree": 0, "too_close_to_tell": 1}, "on_each_pair's_order": {"agree": 2, "disagree": 1}}, "all methods": {"on_each_member's_sign": {"agree": 2, "disagree": 0, "too_close_to_tell": 1}, "on_each_pair's_order": {"agree": 0, "disagree": 1, "too_close_to_tell": 2}}, "HSE06-D3(BJ) against r²SCAN+rVV10": {"on_each_member's_sign": {"agree": 3, "disagree": 0}, "on_each_pair's_order": {"agree": 3, "disagree": 0}, "mean_difference": -0.0267, "mean_absolute_difference_as_percent_of_the_mean_size": 19.7, "mean_absolute_difference_in_changes_between_members_as_percent_of_their_mean_size": 55.6}, "rev-vdW-DF2 against r²SCAN+rVV10": {"on_each_member's_sign": {"agree": 3, "disagree": 0}, "on_each_pair's_order": {"agree": 2, "disagree": 1}, "mean_difference": -0.0433, "mean_absolute_difference_as_percent_of_the_mean_size": 37.7, "mean_absolute_difference_in_changes_between_members_as_percent_of_their_mean_size": 122.2}, "RPBE against r²SCAN+rVV10": {"on_each_member's_sign": {"agree": 3, "disagree": 0}, "on_each_pair's_order": {"agree": 0, "disagree": 0, "too_close_to_tell": 3}, "mean_difference": -0.0233, "mean_absolute_difference_as_percent_of_the_mean_size": 34.4, "mean_absolute_difference_in_changes_between_members_as_percent_of_their_mean_size": 88.9}}}, {"quantity": "the largest rise on the whole way from the reactants to the products, any desorption included, in eV", "methods_and_checks": ["Plane-wave PAW DFT on slabs in the DFT code, with no zero-point terms. A learned potential proposed the structures, r²SCAN+rVV10 converged them, and any other method is a single point on those. This sort of step missed our check against measurements. Against 3 measured activation energies of hydrides' and HCl's sticking on Si(001) and Ge(001), with zero-point terms added and the lowest of our mechanisms for each, r²SCAN+rVV10 was off by 0.33 eV on average (98% of their mean size), and too low in each. On the same structures the error was 0.26 eV (77%) in HSE06-D3(BJ), 0.21 eV (62%) in rev-vdW-DF2, 0.19 eV (57%) in RPBE. An apparent activation energy of sticking is only a rough measure of the saddle's energy from the gas. RPBE has no dispersion term, so can put a state that dispersion binds, as it does a large adsorbed molecule, far too high. The methods' agreement is therefore also counted without it."], "members": [{"member": "at neighbouring atoms of two dimers in one row (bare Ge and bare Ge)", "r²SCAN+rVV10": 0.1, "HSE06-D3(BJ)": 0.08, "rev-vdW-DF2": 0.11, "RPBE": 0.23}, {"member": "at neighbouring atoms of two dimers in one row (bare Si and bare Ge)", "r²SCAN+rVV10": 0.28, "HSE06-D3(BJ)": 0.3, "rev-vdW-DF2": 0.32, "RPBE": 0.34}, {"member": "at neighbouring atoms of two dimers in one row (bare Si and bare Si)", "r²SCAN+rVV10": 0.23, "HSE06-D3(BJ)": 0.15, "rev-vdW-DF2": 0.05, "RPBE": 0.41, "ωB97M-V": 0.01}], "agreement": {"margin": 0.03, "all methods but RPBE": {"on_each_member's_sign": {"agree": 2, "disagree": 0, "too_close_to_tell": 1}, "on_each_pair's_order": {"agree": 2, "disagree": 1}}, "all methods": {"on_each_member's_sign": {"agree": 2, "disagree": 0, "too_close_to_tell": 1}, "on_each_pair's_order": {"agree": 1, "disagree": 2}}, "HSE06-D3(BJ) against r²SCAN+rVV10": {"on_each_member's_sign": {"agree": 3, "disagree": 0}, "on_each_pair's_order": {"agree": 3, "disagree": 0}, "mean_difference": -0.0267, "mean_absolute_difference_as_percent_of_the_mean_size": 19.7, "mean_absolute_difference_in_changes_between_members_as_percent_of_their_mean_size": 55.6}, "rev-vdW-DF2 against r²SCAN+rVV10": {"on_each_member's_sign": {"agree": 3, "disagree": 0}, "on_each_pair's_order": {"agree": 2, "disagree": 1}, "mean_difference": -0.0433, "mean_absolute_difference_as_percent_of_the_mean_size": 37.7, "mean_absolute_difference_in_changes_between_members_as_percent_of_their_mean_size": 122.2}, "RPBE against r²SCAN+rVV10": {"on_each_member's_sign": {"agree": 3, "disagree": 0}, "on_each_pair's_order": {"agree": 2, "disagree": 1}, "mean_difference": 0.123, "mean_absolute_difference_as_percent_of_the_mean_size": 60.7, "mean_absolute_difference_in_changes_between_members_as_percent_of_their_mean_size": 66.7}}}, {"quantity": "the saddle's energy from the gas, in eV", "methods_and_checks": ["Plane-wave PAW DFT on slabs in the DFT code, with no zero-point terms. A learned potential proposed the structures, r²SCAN+rVV10 converged them, and any other method is a single point on those. This sort of step missed our check against measurements. Against 3 measured activation energies of hydrides' and HCl's sticking on Si(001) and Ge(001), with zero-point terms added and the lowest of our mechanisms for each, r²SCAN+rVV10 was off by 0.33 eV on average (98% of their mean size), and too low in each. On the same structures the error was 0.26 eV (77%) in HSE06-D3(BJ), 0.21 eV (62%) in rev-vdW-DF2, 0.19 eV (57%) in RPBE. An apparent activation energy of sticking is only a rough measure of the saddle's energy from the gas. RPBE has no dispersion term, so can put a state that dispersion binds, as it does a large adsorbed molecule, far too high. The methods' agreement is therefore also counted without it."], "members": [{"member": "at neighbouring atoms of two dimers in one row (bare Ge and bare Ge)", "r²SCAN+rVV10": -0.26, "HSE06-D3(BJ)": -0.45, "rev-vdW-DF2": -0.42, "RPBE": 0.23}, {"member": "at neighbouring atoms of two dimers in one row (bare Si and bare Ge)", "r²SCAN+rVV10": -0.18, "HSE06-D3(BJ)": -0.36, "rev-vdW-DF2": -0.34, "RPBE": 0.34}, {"member": "at neighbouring atoms of two dimers in one row (bare Si and bare Si)", "r²SCAN+rVV10": -0.08, "HSE06-D3(BJ)": -0.3, "rev-vdW-DF2": -0.28, "RPBE": 0.41, "ωB97M-V": -0.39}], "agreement": {"margin": 0.03, "all methods but RPBE": {"on_each_member's_sign": {"agree": 3, "disagree": 0}, "on_each_pair's_order": {"agree": 3, "disagree": 0}}, "all methods": {"on_each_member's_sign": {"agree": 0, "disagree": 3}, "on_each_pair's_order": {"agree": 3, "disagree": 0}}, "HSE06-D3(BJ) against r²SCAN+rVV10": {"on_each_member's_sign": {"agree": 3, "disagree": 0}, "on_each_pair's_order": {"agree": 3, "disagree": 0}, "mean_difference": -0.197, "mean_absolute_difference_as_percent_of_the_mean_size": 113.5, "mean_absolute_difference_in_changes_between_members_as_percent_of_their_mean_size": 22.2}, "rev-vdW-DF2 against r²SCAN+rVV10": {"on_each_member's_sign": {"agree": 3, "disagree": 0}, "on_each_pair's_order": {"agree": 3, "disagree": 0}, "mean_difference": -0.173, "mean_absolute_difference_as_percent_of_the_mean_size": 100.0, "mean_absolute_difference_in_changes_between_members_as_percent_of_their_mean_size": 22.2}, "RPBE against r²SCAN+rVV10": {"on_each_member's_sign": {"agree": 0, "disagree": 3}, "on_each_pair's_order": {"agree": 3, "disagree": 0}, "mean_difference": 0.5, "mean_absolute_difference_as_percent_of_the_mean_size": 288.5, "mean_absolute_difference_in_changes_between_members_as_percent_of_their_mean_size": 16.7}}}, {"quantity": "the adsorption energy, in eV", "methods_and_checks": ["Plane-wave PAW DFT on slabs in the DFT code, with no zero-point terms. A learned potential proposed the structures, r²SCAN+rVV10 converged them, and any other method is a single point on those. This sort of step missed our check against measurements. Against 3 measured activation energies of hydrides' and HCl's sticking on Si(001) and Ge(001), with zero-point terms added and the lowest of our mechanisms for each, r²SCAN+rVV10 was off by 0.33 eV on average (98% of their mean size), and too low in each. On the same structures the error was 0.26 eV (77%) in HSE06-D3(BJ), 0.21 eV (62%) in rev-vdW-DF2, 0.19 eV (57%) in RPBE. An apparent activation energy of sticking is only a rough measure of the saddle's energy from the gas. RPBE has no dispersion term, so can put a state that dispersion binds, as it does a large adsorbed molecule, far too high. The methods' agreement is therefore also counted without it."], "members": [{"member": "at neighbouring atoms of two dimers in one row (bare Ge and bare Ge)", "r²SCAN+rVV10": -0.36, "HSE06-D3(BJ)": -0.53, "rev-vdW-DF2": -0.53, "RPBE": 0.06}, {"member": "at neighbouring atoms of two dimers in one row (bare Si and bare Ge)", "r²SCAN+rVV10": -0.46, "HSE06-D3(BJ)": -0.66, "rev-vdW-DF2": -0.66, "RPBE": 0.16}, {"member": "at neighbouring atoms of two dimers in one row (bare Si and bare Si)", "r²SCAN+rVV10": -0.31, "HSE06-D3(BJ)": -0.46, "rev-vdW-DF2": -0.32, "RPBE": 0.23, "ωB97M-V": -0.39}], "agreement": {"margin": 0.03, "all methods but RPBE": {"on_each_member's_sign": {"agree": 3, "disagree": 0}, "on_each_pair's_order": {"agree": 3, "disagree": 0}}, "all methods": {"on_each_member's_sign": {"agree": 0, "disagree": 3}, "on_each_pair's_order": {"agree": 2, "disagree": 1}}, "HSE06-D3(BJ) against r²SCAN+rVV10": {"on_each_member's_sign": {"agree": 3, "disagree": 0}, "on_each_pair's_order": {"agree": 3, "disagree": 0}, "mean_difference": -0.173, "mean_absolute_difference_as_percent_of_the_mean_size": 46.0, "mean_absolute_difference_in_changes_between_members_as_percent_of_their_mean_size": 33.3}, "rev-vdW-DF2 against r²SCAN+rVV10": {"on_each_member's_sign": {"agree": 3, "disagree": 0}, "on_each_pair's_order": {"agree": 3, "disagree": 0}, "mean_difference": -0.127, "mean_absolute_difference_as_percent_of_the_mean_size": 33.6, "mean_absolute_difference_in_changes_between_members_as_percent_of_their_mean_size": 126.7}, "RPBE against r²SCAN+rVV10": {"on_each_member's_sign": {"agree": 0, "disagree": 3}, "on_each_pair's_order": {"agree": 2, "disagree": 1}, "mean_difference": 0.527, "mean_absolute_difference_as_percent_of_the_mean_size": 139.8, "mean_absolute_difference_in_changes_between_members_as_percent_of_their_mean_size": 133.3}}}, {"quantity": "the reaction energy, in eV", "methods_and_checks": ["Plane-wave PAW DFT on slabs in the DFT code, with no zero-point terms. A learned potential proposed the structures, r²SCAN+rVV10 converged them, and any other method is a single point on those. This sort of step missed our check against measurements. Against 3 measured activation energies of hydrides' and HCl's sticking on Si(001) and Ge(001), with zero-point terms added and the lowest of our mechanisms for each, r²SCAN+rVV10 was off by 0.33 eV on average (98% of their mean size), and too low in each. On the same structures the error was 0.26 eV (77%) in HSE06-D3(BJ), 0.21 eV (62%) in rev-vdW-DF2, 0.19 eV (57%) in RPBE. An apparent activation energy of sticking is only a rough measure of the saddle's energy from the gas. RPBE has no dispersion term, so can put a state that dispersion binds, as it does a large adsorbed molecule, far too high. The methods' agreement is therefore also counted without it."], "members": [{"member": "at neighbouring atoms of two dimers in one row (bare Ge and bare Ge)", "r²SCAN+rVV10": -1.91, "HSE06-D3(BJ)": -2.11, "rev-vdW-DF2": -1.84, "RPBE": -1.33}, {"member": "at neighbouring atoms of two dimers in one row (bare Si and bare Ge)", "r²SCAN+rVV10": -2.37, "HSE06-D3(BJ)": -2.56, "rev-vdW-DF2": -2.33, "RPBE": -1.8}, {"member": "at neighbouring atoms of two dimers in one row (bare Si and bare Si)", "r²SCAN+rVV10": -2.54, "HSE06-D3(BJ)": -2.72, "rev-vdW-DF2": -2.56, "RPBE": -2.03, "ωB97M-V": -2.88}], "agreement": {"margin": 0.03, "all methods but RPBE": {"on_each_member's_sign": {"agree": 3, "disagree": 0}, "on_each_pair's_order": {"agree": 3, "disagree": 0}}, "all methods": {"on_each_member's_sign": {"agree": 3, "disagree": 0}, "on_each_pair's_order": {"agree": 3, "disagree": 0}}, "HSE06-D3(BJ) against r²SCAN+rVV10": {"on_each_member's_sign": {"agree": 3, "disagree": 0}, "on_each_pair's_order": {"agree": 3, "disagree": 0}, "mean_difference": -0.19, "mean_absolute_difference_as_percent_of_the_mean_size": 8.4, "mean_absolute_difference_in_changes_between_members_as_percent_of_their_mean_size": 3.2}, "rev-vdW-DF2 against r²SCAN+rVV10": {"on_each_member's_sign": {"agree": 3, "disagree": 0}, "on_each_pair's_order": {"agree": 3, "disagree": 0}, "mean_difference": 0.03, "mean_absolute_difference_as_percent_of_the_mean_size": 1.9, "mean_absolute_difference_in_changes_between_members_as_percent_of_their_mean_size": 14.3}, "RPBE against r²SCAN+rVV10": {"on_each_member's_sign": {"agree": 3, "disagree": 0}, "on_each_pair's_order": {"agree": 3, "disagree": 0}, "mean_difference": 0.553, "mean_absolute_difference_as_percent_of_the_mean_size": 24.3, "mean_absolute_difference_in_changes_between_members_as_percent_of_their_mean_size": 11.1}}}]}